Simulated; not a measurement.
{"film": "amorphous In–Ga–Zn oxide (In:Ga:Zn = 2:1:1)", "defect": "one added H", "method": "Plane-wave PAW DFT in VASP 6.6.1, with the potentials In_d, Ga_d_GW, Zn, O and H, at 450 eV, in a periodic amorphous cell of about 72 metal atoms, made self-consistent at the one k-point (¼, ¼, ¼). Each run begins with a rough one in PBEsol, which in a charged cell gives a BRMIX warning, as it starts from neutral atoms. Every run is a single point at a structure that r²SCAN relaxed in our DFT code, in a cell that a learned potential had quenched. A defect's structure is a minimum from a search about one site. It needn't be the lowest there, nor its charge the stable one. The cell has one defect for about 100 O, and a uniform background cancels any charge. Its O are matched to the perfect film's by the least movement, which also names any vacant site, and a distance from the defect is from the nearest of that site and its H. r²SCAN and LAK are meta-GGAs, and HSE06 is a screened hybrid. A shift is a core electron's binding energy, as XPS sees it, less its element's mean in the perfect cell. An initial-state shift has no hole, and is that of the depth of r²SCAN's 1s level, for the metals too. A shift with the hole comes from the cost in total energy of taking an electron from one atom's O 1s, In 3d, Ga 2p or Zn 2p shell and out of the cell, while the valence electrons relax, without spin, and the atoms and the other core electrons are held. That cost less the 1s level's depth is set against its mean over eight O, or two atoms of that metal, drawn at random from the perfect cell, and the difference is added to the initial-state shift. A defect's cell is aligned with the perfect one on the levels of the half of the atoms that lie furthest from the defect. The atoms described are any hydroxyl's O, the nearest metal to any H on metal and, where electrons are trapped, the nearby metal or pair of metals whose spheres gain most s electrons in r²SCAN. Beside an H, those must also match the metals that hold the electrons in our DFT code. If that leaves no O or no metal, the most changed one is added, which is that within 4 Å whose 1s level the defect moves most, up or down. In, Ga and Zn count as bonded to O within 2.65, 2.35 and 2.5 Å, and to H within 2.45, 2.2 and 2.25, and H to O within 1.3.", "film's_making": "The film is modelled by 8 cubic, periodic and stoichiometric cells of 171 atoms, with no surface and no hydrogen of their own. A learned potential cooled each from a melt, at 10 K/ps from 1,900 to 700 K, at no pressure. r²SCAN relaxed the cells to zero pressure, though a cube keeps a shear stress of about 1 GPa, and aged them: it put a vacancy (neutral, and +2) or a proton at each O, or a hydride beside each metal atom, relaxed, undid that and relaxed again, and kept any form that was over 0.04 eV lower with no O–O or metal–metal bond. A wider search can still find lower ones. A sputtered or ALD film isn't made so, and its structure may differ.", "known_errors": "An initial-state shift can have the wrong sign beside a defect: in our first 450 or so defects, r²SCAN's hole added 0.4 to 1.0 eV at a hydroxyl, and took 0.3 to 1.0 eV from a metal with trapped electrons, 0.2 ± 0.1 from a hydride's metal and 0.1 ± 0.2 from an O beside a vacancy. Beside a charged defect that was alone, with no free carriers, the shifts would be roughly 0.2 eV higher for each positive charge and lower for each negative one, which can be 100% of them, and that isn't added. The few drawn atoms leave the zero of the shifts with a hole unsure by about 0.04 eV, or 8% of a shift of 0.5 eV. In five defects' cells, a cutoff of 600 eV or four k-points moved r²SCAN's shifts by at most 0.01 eV, or 2% of their mean size. Between gases, such shifts were within about 5% of those of PySCF with all electrons, though each metal had only two or three gases. No larger cell was tried, and no second code has repeated a film.", "lab_check": "Against hydroxyls' measured O 1s shifts in eight crystalline hydroxides and oxyhydroxides, r²SCAN's were 14% (0.16 eV) off on average, mostly too small, which passes our bar of 25%. LAK's and HSE06's were 12% off. In amorphous InGaZnO₄, ZnGa₂O₄ and ZnAl₂O₄, seven separations of O 1s from a metal's line, less the same in that metal's own oxide, were 92% (0.23 eV) off in r²SCAN, which misses that bar, though the sources themselves scatter by 0.1 to 0.3 eV. The shifts of metal–metal bonds in GaSe and InSe had the right sign and were 33% too small, but are too few for a test. No shift at a vacancy or a hydride was checked.", "series": "XPS shifts: added H atoms in amorphous In–Ga–Zn oxide (In:Ga:Zn = 2:1:1)", "cell": {"name": "cell 2, site 84", "atoms_with_no_defect": "In36 Ga18 Zn18 O99", "side_Å": 13.01, "film's_density_g/cm³": 6.1}, "charge": "+1", "hydrogen_is": "a hydroxyl", "atoms_within_4_Å_of_the_defect_or_described_below,_by_their_numbers_in_this_cell,_xyz_in_Å": "H 171: 0.00 0.00 0.00; O 93: 0.68 -0.33 0.65; O 162: -1.05 0.71 -1.10; Zn 54: -0.13 0.35 2.38; In 0: 2.54 0.33 -0.23; Zn 55: 1.13 -2.32 0.21; O 84: 1.52 -0.36 -2.08; O 117: -0.99 1.89 1.65; Ga 39: -1.95 1.88 0.09; O 72: -0.61 -2.57 -0.90; In 7: -2.03 -1.05 -1.69; In 2: 0.67 1.58 -2.34; O 138: -1.09 -1.42 2.53; O 141: 1.94 2.33 -0.83; O 97: 2.93 -1.36 1.38; Zn 70: -2.79 -1.67 1.38; In 21: 0.53 -2.46 -2.70; O 153: 2.18 -2.88 -1.40; O 110: -3.69 1.29 0.06; O 103: -3.30 -2.10 -0.46", "about_this_form": ["The film doesn't go back once this defect is undone, so its changes include a lasting rearrangement."], "atoms": [{"line": "O 1s of atom 93", "is": "a hydroxyl's O", "neighbours_(and_how_many_O_each_metal_has)": "Zn at 2.02 Å (4 O), Zn at 2.09 Å (5 O), In at 2.17 Å (6 O); H at 0.996 Å", "from_the_defect_Å": 1.0, "in_the_perfect_film": "Ga at 1.85 Å (4 O), Zn at 1.87 Å (3 O), Zn at 2.00 Å (5 O)", "moved_from_there_Å": 1.14, "initial-state_shift_in_r²SCAN_eV": 0.54, "of_which_the_change_from_the_perfect_film_eV": 0.58, "shift_with_the_hole_eV": {"r²SCAN": 1.03, "LAK": 1.13, "HSE06": 1.04}}, {"line": "Zn 2p of atom 54", "is": "the most changed metal within 4 Å", "neighbours": "O at 1.91, 2.02, 2.02 and 2.08 Å; nearest metal In at 3.10 Å", "from_the_defect_Å": 2.41, "in_the_perfect_film": "O at 1.87, 1.87 and 2.03 Å; nearest metal Ga at 3.24 Å", "moved_from_there_Å": 0.57, "initial-state_shift_in_r²SCAN_eV": 0.36, "of_which_the_change_from_the_perfect_film_eV": -0.48, "shift_with_the_hole_eV": {"r²SCAN": 0.32, "LAK": 0.3, "HSE06": 0.39}}], "other_atoms_within_4_Å": {"columns": "the atom (and its neighbours), its distance from the defect in Å, its initial-state shift in r²SCAN, and the change in that from the perfect film, in eV", "rows": ["O 162 (In2Ga) 1.68 0.09 -0.01", "In 0 (6 O, was 5 O) 2.57 -0.38 -0.06", "Zn 55 (5 O) 2.59 0.17 0.17", "O 84 (In3Zn, was In2Zn2) 2.60 -0.58 -0.42", "O 117 (InGaZn) 2.69 -0.14 -0.29", "Ga 39 (4 O) 2.71 -0.38 -0.16", "O 72 (In3Zn) 2.79 0.08 0.00", "In 7 (5 O) 2.84 0.08 -0.12", "In 2 (6 O) 2.91 -0.41 -0.14", "O 138 (GaZn2, was InGa2Zn) 3.10 0.38 0.10", "O 141 (In3Zn) 3.14 -0.15 0.01", "O 97 (InGaZn2) 3.51 -0.54 -0.34", "Zn 70 (4 O) 3.53 0.37 -0.02", "In 21 (6 O, was 5 O) 3.69 -0.11 -0.16", "O 153 (In2Zn2) 3.87 -0.35 -0.12", "O 110 (In2Ga, was In2GaZn) 3.91 -0.16 -0.20", "O 103 (InGaZn) 3.93 0.08 -0.27"]}, "initial-state_shifts_in_r²SCAN_of_the_cell's_98_O_other_than_a_hydroxyl's": {"mean_change_from_the_perfect_film_of_the_10_within_4_Å_eV": -0.15, "greatest_eV": {"here": 0.95, "at_the_same_sites_in_the_perfect_film": 1.22}, "number_over_+0.8_eV": {"here": 2, "at_the_same_sites_in_the_perfect_film": 1}}, "rough_addition_to_the_shifts_beside_the_defect_if_it_were_alone,_with_no_background_or_free_carriers,_as_a_point_charge_in_the_film's_calculated_static_permittivity_eV": 0.19, "mean_seconds_for_one_hole_on_16_vCPUs,_with_the_last_two_starting_from_r²SCAN's_orbitals": {"the start in PBEsol": 232, "r²SCAN": 386, "LAK": 546, "HSE06": 2706}, "run_times": ["r²SCAN ground state, with core levels and field gradients, in VASP, 2 runs (171 to 172 atoms): 487 to 875 s each on 16 vCPUs (AMD EPYC).", "single points with a core hole in r²SCAN, then LAK, then HSE06, in VASP, 2 runs (172 atoms): 3,558 to 4,186 s each on 16 vCPUs (AMD EPYC).", "LAK ground state, with core levels and field gradients, in VASP (172 atoms): 1,030 s on 16 vCPUs (AMD EPYC).", "HSE06 ground state, with core levels and field gradients, in VASP (172 atoms): 3,904 s on 16 vCPUs (AMD EPYC)."]}